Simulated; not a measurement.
{"formula": "Ca2Y3S6", "space_group": "C2/m", "property": "optical response and colour of a metal", "method": {"name": "r²SCAN", "program": "dft", "known_error": "In our tests on 21 metals, its reflectance near 633 nm missed the measured one by 4 percentage points in the median, but by 19 to 28 in copper, TiN and AuAl₂, and in an earlier test by 38 in VN."}, "notes": ["The spectrum is that of independent particles, without local fields or spin–orbit coupling. The free electrons' damping isn't calculated, but taken as 0.1 eV. The transitions between bands are smeared by 0.1 eV, and their lifetimes, which would smooth peaks and dips, are left out.", "A reflectance is a flat surface's at normal incidence, and the colour is that of its mirror reflection in daylight. They and ε are means over polarisations. The film is free-standing and has that mean ε, and the sunlight is AM1.5G. The sphere is far smaller than the wavelength, and a value for a range is a mean over photon energy.", "The lowest plasmon is taken as the first energy at which ε₁ rises through zero with an ε₂ under 2, or under 5 if that zero is sharp. The strongest peak of energy loss can lie far higher."], "structure": {"cell": {"a": 6.828, "b": 11.812, "c": 6.918, "beta": 109.07}, "sites": [["Ca", "4g", 0, 0.1676, 0], ["Y", "2c", 0, 0, 0.5], ["Y", "4h", 0, 0.3364, 0.5], ["S", "4i", 0.2482, 0, 0.2598], ["S", "8j", 0.2423, 0.1697, 0.737]], "relaxed_in": "r²SCAN", "starting_structure": "a guess, made by putting other elements into another crystal's structure, and relaxing or resizing it with learned potentials"}, "values": {"unscreened_plasma_energy_of_free_electrons_eV": 2.82, "least_unscreened_plasma_energy_over_polarisations_eV": 2.62, "polarisation_of_plasmon_and_onset": "in the direction in which the crystal conducts best", "lowest_plasmon_eV": 1.29, "interband_onset_eV": null, "width_of_clear_window_above_plasmon_eV": 2.18, "reflectance_percent": {"450 nm": 16, "550 nm": 12, "633 nm": 10, "650 nm": 9}, "permittivity_at_633_nm": {"ε1": 3.6, "ε2": 0.26}, "interband_ε2": {"0.5 eV": 0.64, "0.75 eV": 0.18, "1 eV": 0.06, "1.25 eV": 0.03, "1.5 eV": 0.07, "2 eV": 0.17, "3 eV": 0.27, "5 eV": 3.5}, "colour_CIELAB": {"L*": 41, "a*": -2, "b*": -8, "C*": 9}, "sunlight_absorbed_by_an_opaque_piece_percent": 73, "daylight_through_a_10_nm_film_percent": 93, "width_of_hyperbolic_range_eV": 0.02, "absorption_of_a_small_sphere_in_water_um2_per_um3": {"400 to 700 nm": 1.2, "700 to 1350 nm": 16}, "mean_interband_ε2_from_800_to_2500_nm": 0.14}, "ground_state": {"method": "r²SCAN", "program": "dft", "energy_above_hull_meV_per_atom": 4, "magnetic_order": "none"}, "notes_on_the_results": {"notes": ["The free electrons' plasma energy is 2.82 eV (3.0 nearly perpendicular to the bc plane, 2.9 along b and 2.6 at 6° from c). The plasmon is given for light polarised in the direction in which the crystal conducts best. With the transitions between bands, the lowest plasmon lies at 1.29 eV, where that polarisation's ε₁ rises through zero and ε₂, with the free electrons' part, is 0.43.", "Up to 8 eV, the mean ε₂ of the transitions between bands has local peaks of 5.5 at 4.0 eV and 8.0 at 7.0 eV. For light polarised in the direction in which the crystal conducts best, the ε₂ of the transitions between bands is already over 1 at 0.3 eV, the lowest energy that is looked at, so no onset is given. But it falls under 1 higher up. Counting only energies below 5 eV, it stays there longest from 0.39 eV, and that stretch ends at 3.47 eV. It stays under 1 from the plasmon up to 3.47 eV, which is a clear window of 2.18 eV.", "At 633 nm, depending on the polarisation, the reflectance runs from 9 to 11%, a contrast of 2 points.", "Between 0.5 and 5 eV, a small sphere of it in water absorbs with its most prominent peak at 1.02 eV, where its cross-section for each volume is 91 μm² per μm³ and ε is −3.5 + 0.85i for the polarisation that absorbs most. The sphere's plasmon needs ε₁ near −3.5 and a small ε₂.", "From 7.51 eV to 8 eV, the highest that is looked at, ε₁ is negative for one polarisation and positive for another, and that is the widest of several such stretches. But to count as hyperbolic it has to be larger in size than ε₂ in both, and no such range is 0.05 eV wide. Within that stretch it comes nearest at 7.66 eV, where ε is −0.56 + 6.8i along b and 0.62 + 6.9i nearly perpendicular to the ab plane."]}, "run_times": {"this_property": ["r²SCAN single point with independent-particle optics (11 atoms, 252 k-points, 99 empty bands): 11 min on 16 vCPUs (AMD EPYC)."]}}